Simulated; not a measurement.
{"formula": "RbBH4", "space_group": "F-43m", "property": "the elastic constants, and the bulk, shear and Young's moduli", "method": {"name": "small strains, starting from the crystal as relaxed in r²SCAN+D3", "program": "our DFT code", "run_in": "r²SCAN+D3", "as_run": ["Our DFT code strained the relaxed crystal, in r²SCAN+D3."], "in_general": "The cell is strained slightly along each independent direction, its atoms are relaxed, and the elastic constants are read from the stresses, in the ground state's own method and magnetic order. The moduli are Hill's means for a dense polycrystal at 0 K. They say how a perfect crystal gives at first, and nothing of when it yields or breaks. Our DFT code, VASP or ABINIT gives the forces and stresses, and our own scripts fit the constants to them. Outside our DFT code they also relax the atoms, and they correct VASP's stress for its cutoff.", "caveats": ["At room temperature it is cubic, with its BH₄ ions oriented at random. This is an ordered cubic model, in which they all have the same orientation."]}, "notes": ["Our DFT code strained the relaxed crystal, in r²SCAN+D3."], "values": {"bulk_modulus_in_GPa": 16, "shear_modulus_in_GPa": 9, "Young's_modulus_in_GPa": 23}, "structure": {"cell": {"a": 6.865}, "sites": [["Rb", "4a", 0, 0, 0], ["B", "4b", 0.5, 0.5, 0.5], ["H", "16e", 0.3971, 0.3971, 0.3971]], "relaxed_in": "r²SCAN+D3", "starting_structure": "a calculated one from the Materials Project"}, "notes_on_the_results": {"notes": ["Elastic constants in GPa (atoms relaxed under strains of about 1%): C₁₁ = 39.6, C₁₂ = 3.7, C₄₄ = 5.8.", "A polycrystal, by Hill's mean: bulk modulus 15.6 GPa, shear modulus 9.3 GPa, Young's modulus 23.4 GPa, Poisson's ratio 0.25."]}, "run_times": {"this_calculation": ["Our DFT code, r²SCAN+D3 relaxation in a fixed cell for the elastic constants, 2 runs (6 atoms, 6×6×6 k-mesh, 3 steps): 13 to 17 s each on 4 vCPUs (Intel Xeon)."]}}